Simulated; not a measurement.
{"series": "recombinative desorption, as the cover of the other sites changes (reaction: Cl* + H* → HCl(g); crystal: Si; face: (001)-2×1; a guest atom: with one Sn atom in the nearest like top site that isn't bonded to the site; at neighbouring atoms of two dimers in one row (Si–Cl and Si–H))", "what_changes": "the cover of the other sites", "about": "These values are gathered from the members' own records, and the series may have further members that aren't given here. A pair of members is compared in the methods that have both. The methods disagree on it if two put it in opposite orders, each by more than any stated margin, and it's otherwise too close to tell if one is within that margin. Signs are counted likewise. A percentage is null where the mean size is within the margin. Agreement between methods doesn't show that they're right.", "quantities": [{"quantity": "the reaction energy, in eV", "methods_and_checks": ["Plane-wave PAW DFT on slabs in the DFT code, with no zero-point terms. A learned potential proposed the structures, r²SCAN+rVV10 converged them, and any other method is a single point on those. This sort of step missed our check against measurements. Against 6 measured barriers to the desorption of H₂ from Si, Ge and diamond, and of HCl and HBr from Ge, with zero-point terms added and the lowest of our mechanisms for each, r²SCAN+rVV10 was off by 0.33 eV on average (15% of their mean size), and too high in 4. On the same structures the error was 0.34 eV (15%) in HSE06-D3(BJ), 0.43 eV (19%) in rev-vdW-DF2, 0.49 eV (21%) in RPBE. Of 8 differences over 0.3 eV between those cases, r²SCAN+rVV10 had the right sign in 8, and was off by 0.63 eV (39%) on average. Most of the references rest on desorption peaks with an assumed prefactor, and are uncertain by about 15%. The largest misses, on diamond, are each for one mechanism. RPBE has no dispersion term, so can put a state that dispersion binds, as it does a large adsorbed molecule, far too high. The methods' agreement is therefore also counted without it."], "members": [{"member": "H", "r²SCAN+rVV10": 3.18, "HSE06-D3(BJ)": 3.17, "rev-vdW-DF2": 3.11, "RPBE": 2.75, "ωB97M-V": 3.54}, {"member": "none", "note": "Its own record lists a doubt.", "r²SCAN+rVV10": 2.76, "HSE06-D3(BJ)": 2.64, "rev-vdW-DF2": 2.32, "RPBE": 1.98}], "agreement": {"margin": 0.03, "all methods but RPBE": {"on_each_member's_sign": {"agree": 2, "disagree": 0}, "on_each_pair's_order": {"agree": 1, "disagree": 0}}, "all methods": {"on_each_member's_sign": {"agree": 2, "disagree": 0}, "on_each_pair's_order": {"agree": 1, "disagree": 0}}, "HSE06-D3(BJ) against r²SCAN+rVV10": {"on_each_member's_sign": {"agree": 2, "disagree": 0}, "on_each_pair's_order": {"agree": 1, "disagree": 0}, "mean_difference": -0.065, "mean_absolute_difference_as_percent_of_the_mean_size": 2.2, "mean_absolute_difference_in_changes_between_members_as_percent_of_their_mean_size": 26.2}, "rev-vdW-DF2 against r²SCAN+rVV10": {"on_each_member's_sign": {"agree": 2, "disagree": 0}, "on_each_pair's_order": {"agree": 1, "disagree": 0}, "mean_difference": -0.255, "mean_absolute_difference_as_percent_of_the_mean_size": 8.6, "mean_absolute_difference_in_changes_between_members_as_percent_of_their_mean_size": 88.1}, "RPBE against r²SCAN+rVV10": {"on_each_member's_sign": {"agree": 2, "disagree": 0}, "on_each_pair's_order": {"agree": 1, "disagree": 0}, "mean_difference": -0.605, "mean_absolute_difference_as_percent_of_the_mean_size": 20.4, "mean_absolute_difference_in_changes_between_members_as_percent_of_their_mean_size": 83.3}}}]}